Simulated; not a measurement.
{"formula": "Mg3Ag2Au", "space_group": "P-3m1", "property": "Mössbauer parameters", "of": {"nucleus": "197Au"}, "method": {"name": "r²SCAN", "program": "dft", "known_error": "In our tests on ten salts, and no alloy, its splittings missed the measured ones by 0.4 mm/s on average, and by as much where they were small."}, "notes": ["The parameters are for atoms at rest. They are calculated with harder PAW data than usual. Velocities are for the γ ray of 77.3 keV. The splitting has the sign of eQVzz, for the ground level's tabulated quadrupole moment Q of +547 mb (Stone, IAEA, INDC(NDS)-0833, 2021).", "Spin–orbit coupling is left out, which can move the gradients at and beside Au. In our tests it moved some heavy elements' by next to nothing, and Bi's in Bi₂Se₃ by over half.", "The line was fitted to shifts from −1.47 to +2.45 mm/s, so one outside that range may be further off."], "values": {"sites": {"Au": {"isomer_shift_mm_per_s": null}}}, "structure": {"cell": {"a": 4.652, "c": 11.381}, "sites": [["Mg", "2c", 0, 0, 0.2472], ["Mg", "2d", "1/3", "2/3", 0.0847], ["Mg", "2d", "1/3", "2/3", 0.5877], ["Ag", "1a", 0, 0, 0], ["Ag", "1b", 0, 0, 0.5], ["Ag", "2d", "1/3", "2/3", 0.3382], ["Au", "2d", "1/3", "2/3", 0.8362]], "relaxed_in": "r²SCAN", "starting_structure": "a calculated one from the Alexandria database"}, "ground_state": {"method": "r²SCAN", "program": "dft", "energy_above_hull_meV_per_atom": 0, "magnetic_order": "none"}, "notes_on_the_results": {"notes": ["At Au the isomer shift comes out as +4.49 mm/s.", "At Au the calculation gives a quadrupole splitting of +0.06 mm/s, from Vzz = +0.55 along c (towards a neighbouring Mg) and η = 0 (a coarser mesh of k-points changes it by 0.07 mm/s), with Vzz in 10²¹ V/m². The mesh changes the quadrupole splitting by more than its size, so it isn't given as a value.", "By Löwdin's projections, Au's d orbitals hold 9.82 electrons, and dxy + dx²−y² − (dxz + dyz)/2 − dz² is 0.00, with z along the axis of Vzz. These counts move charge from anions to cations, so they compare only between sites with like neighbours, and to about 0.03 electron. A positive imbalance makes Vzz more positive, but uneven p orbitals, which aren't counted, often outweigh it.", "The isomer shift is against a source in Pt, from the density at the nucleus by a straight line that is fitted to the measured shifts of 12 sites. It misses those by nearly a fifth of their range, so the shift isn't given as a value."]}, "run_times": {"this_property": ["r²SCAN single point with electric field gradients (12 atoms, 1,125 k-points, 800 eV cutoff): 30 s on 16 vCPUs (AMD EPYC).", "r²SCAN single point with electric field gradients (12 atoms, 540 k-points, 800 eV cutoff): 76 s on 4 vCPUs (AMD EPYC).", "r²SCAN single point (12 atoms, 540 k-points): 33 s on 4 vCPUs (AMD EPYC).", "Together these used 15 vCPU-minutes."]}}